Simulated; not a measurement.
{"formula": "Tb2CrN4", "space_group": "P2_1/m", "property": "band gap", "method": {"name": "HSE06, without phonons or spin–orbit coupling", "program": "our DFT code", "known_error": "In our tests on eight compounds of Cr, Fe, Co or Ni without moments, HSE06's gap was always wider than the measured one, by 0.5 to 2.3 eV, about as much as it lay above plain r²SCAN's."}, "notes": ["HSE06's band edges were sought on its k-mesh, at points where the ground state's bands lie at or near their edges, and where its own levels pointed to a narrower gap. So a place that symmetry doesn't fix is usually taken from those bands, and is only rough.", "Real 4f levels can lie within the gap, and absorb light below it.", "Coordinates of k are in the reciprocal axes of the conventional cell.", "The remaining notes are on the crystal's structure and ground state.", "Tb is calculated as trivalent, with its 4f electrons held in the core, so their moment and levels are left out. Its PAW file is pslibrary's, regenerated with an added f projector that was set by agreement with VASP."], "structure": {"cell": {"a": 5.49, "b": 5.407, "c": 6.649, "beta": 108.25}, "sites": [["Tb", "2e", 0.2021, 0.25, 0.0374], ["Tb", "2e", 0.2748, 0.25, 0.5644], ["Cr", "2e", 0.7588, 0.25, 0.2001], ["N", "2e", 0.5555, 0.25, 0.3526], ["N", "2e", 0.5899, 0.25, 0.9376], ["N", "4f", 0.0305, 0.5049, 0.7412]], "relaxed_in": "r²SCAN", "starting_structure": "a calculated one from the Alexandria database"}, "values": {"band_gap_eV": 2.2, "gap_type": "indirect", "valence_top_at": "near k = (0.46, 0, 0.14)", "conduction_bottom_at": "Γ", "least_direct_gap_eV": 2.3, "least_direct_gap_at": "near k = (0.15, 0, −0.01)"}, "ground_state": {"method": "r²SCAN", "program": "our DFT code", "energy_above_hull_meV_per_atom": 47, "band_gap_eV": 1.45, "magnetic_order_without_4f_moments": "none"}, "run_times": {"this_property": ["Our DFT code, HSE06 single point with band energies (14 atoms, 90 k-points, bands at 6 k-points): 6.4 min on 16 vCPUs (Intel Xeon)."]}}